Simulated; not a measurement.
{"formula": "Ba4Nb3O12", "space_group": "P6_3mc", "property": "Raman spectrum", "method": {"name": "harmonic modes at Γ, from force constants by displacements in r²SCAN", "program": "The DFT code, with our own scripts for the modes and their symmetries", "known_error": "In our tests on 8 metals, half of 23 measured Raman lines were met within 2.1%, but three were 13 to 15% off."}, "notes": ["Only a few kinds of bond are examined in naming a mode's motion, so it may also stretch others.", "The lines' areas aren't calculated.", "Scattering by magnons is left out.", "The k-points can move a metal's low modes far: in our tests a denser mesh raised one by half in one metal, and made a large imaginary one real in another.", "The remaining notes are on the crystal's structure and ground state.", "r²SCAN can give a metal moments that are too large, or that the real one lacks, and can choose the wrong order."], "caution": "Some of these results are doubtful; see the notes after them.", "structure": {"cell": {"a": 5.837, "c": 19.18}, "sites": [["Ba", "2a", 0, 0, 0], ["Ba", "2b", "1/3", "2/3", 0.137], ["Ba", "2b", "1/3", "2/3", 0.362], ["Ba", "2b", "1/3", "2/3", 0.7364], ["Nb", "2a", 0, 0, 0.295], ["Nb", "2b", "1/3", "2/3", 0.5569], ["Nb", "2b", "1/3", "2/3", 0.9284], ["O", "6c", 0.1632, 0.8368, 0.2509], ["O", "6c", 0.1701, 0.8299, 0.8689], ["O", "6c", 0.1765, 0.8235, 0.6073], ["O", "6c", 0.4974, 0.5026, 0.9859]], "relaxed_in": "r²SCAN", "starting_structure": "a calculated one from the Materials Project"}, "values": {"lines_allowed_by_symmetry": 51, "strongest_line_cm-1": null, "strongest_line_percent_of_area": null, "strongest_line_efficiency_1e-9_per_cm_per_sr": null, "total_efficiency_1e-9_per_cm_per_sr": null, "lines": [{"frequency_cm-1": 33, "symmetry": "E2", "kinetic_energy_and_motion": "Ba 48%, Nb 27%, O 26%"}, {"frequency_cm-1": 51, "symmetry": "E2", "kinetic_energy_and_motion": "Ba 81%"}, {"frequency_cm-1": 69, "symmetry": "E1", "kinetic_energy_and_motion": "Ba 76%, O 17%"}, {"frequency_cm-1": 78, "symmetry": "E1", "kinetic_energy_and_motion": "Ba 77%"}, {"frequency_cm-1": 87, "symmetry": "A1", "kinetic_energy_and_motion": "Ba 98%"}, {"frequency_cm-1": 90, "symmetry": "E2", "kinetic_energy_and_motion": "Ba 86%"}, {"frequency_cm-1": 96, "symmetry": "A1", "kinetic_energy_and_motion": "Ba 95%"}, {"frequency_cm-1": 98, "symmetry": "E2", "kinetic_energy_and_motion": "Ba 63%, O 27%"}, {"frequency_cm-1": 103, "symmetry": "E1", "kinetic_energy_and_motion": "Ba 77%, O 19%"}, {"frequency_cm-1": 107, "symmetry": "A1", "kinetic_energy_and_motion": "Ba 87%"}, {"frequency_cm-1": 113, "symmetry": "E2", "kinetic_energy_and_motion": "O 83%"}, {"frequency_cm-1": 118, "symmetry": "E1", "kinetic_energy_and_motion": "O 69%, Ba 27%"}, {"frequency_cm-1": 118, "symmetry": "E2", "kinetic_energy_and_motion": "O 64%, Ba 33%"}, {"frequency_cm-1": 120, "symmetry": "E1", "kinetic_energy_and_motion": "O 83%, Ba 16%"}, {"frequency_cm-1": 125, "symmetry": "A1", "kinetic_energy_and_motion": "Ba 55%, Nb 28%, O 17%"}, {"frequency_cm-1": 140, "symmetry": "E1", "kinetic_energy_and_motion": "Ba 40%, Nb 37%, O 23%"}, {"frequency_cm-1": 142, "symmetry": "E2", "kinetic_energy_and_motion": "Nb 44%, Ba 40%, O 16%"}, {"frequency_cm-1": 153, "symmetry": "E2", "kinetic_energy_and_motion": "Nb 41%, O 32%, Ba 27%"}, {"frequency_cm-1": 154, "symmetry": "E1", "kinetic_energy_and_motion": "Nb 42%, O 32%, Ba 26%"}, {"frequency_cm-1": 160, "symmetry": "A1", "kinetic_energy_and_motion": "Nb 76%, O 16%"}, {"frequency_cm-1": 161, "symmetry": "E1", "kinetic_energy_and_motion": "O 76%, Nb 23%"}, {"frequency_cm-1": 167, "symmetry": "E2", "kinetic_energy_and_motion": "O 80%, Nb 18%"}, {"frequency_cm-1": 183, "symmetry": "A1", "kinetic_energy_and_motion": "Nb 67%, O 31%"}, {"frequency_cm-1": 192, "symmetry": "E1", "kinetic_energy_and_motion": "Nb 81%"}, {"frequency_cm-1": 192, "symmetry": "E2", "kinetic_energy_and_motion": "Nb 80%, O 17%"}, {"frequency_cm-1": 231, "symmetry": "E2", "kinetic_energy_and_motion": "O 87%"}, {"frequency_cm-1": 231, "symmetry": "A1", "kinetic_energy_and_motion": "Nb 69%, O 31%"}, {"frequency_cm-1": 234, "symmetry": "E1", "kinetic_energy_and_motion": "O 79%, Nb 20%"}, {"frequency_cm-1": 235, "symmetry": "E1", "kinetic_energy_and_motion": "O 94%"}, {"frequency_cm-1": 238, "symmetry": "E2", "kinetic_energy_and_motion": "O 89%"}, {"frequency_cm-1": 299, "symmetry": "E2", "kinetic_energy_and_motion": "O 90%"}, {"frequency_cm-1": 304, "symmetry": "E1", "kinetic_energy_and_motion": "O 91%"}, {"frequency_cm-1": 340, "symmetry": "E1", "kinetic_energy_and_motion": "O 98%"}, {"frequency_cm-1": 343, "symmetry": "E2", "kinetic_energy_and_motion": "O 98%"}, {"frequency_cm-1": 371, "symmetry": "A1", "kinetic_energy_and_motion": "O 90%"}, {"frequency_cm-1": 379, "symmetry": "A1", "kinetic_energy_and_motion": "O 95%"}, {"frequency_cm-1": 393, "symmetry": "A1", "kinetic_energy_and_motion": "O 99%"}, {"frequency_cm-1": 393, "symmetry": "E2", "kinetic_energy_and_motion": "O 100%"}, {"frequency_cm-1": 393, "symmetry": "E1", "kinetic_energy_and_motion": "O 100%"}, {"frequency_cm-1": 468, "symmetry": "A1", "kinetic_energy_and_motion": "O 100%; stretches Nb–O"}, {"frequency_cm-1": 486, "symmetry": "E1", "kinetic_energy_and_motion": "O 100%; stretches Nb–O"}, {"frequency_cm-1": 486, "symmetry": "E2", "kinetic_energy_and_motion": "O 100%; stretches Nb–O"}, {"frequency_cm-1": 503, "symmetry": "E1", "kinetic_energy_and_motion": "O 100%; stretches Nb–O"}, {"frequency_cm-1": 503, "symmetry": "E2", "kinetic_energy_and_motion": "O 100%; stretches Nb–O"}, {"frequency_cm-1": 614, "symmetry": "E1", "kinetic_energy_and_motion": "O 91%; stretches Nb–O"}, {"frequency_cm-1": 615, "symmetry": "E2", "kinetic_energy_and_motion": "O 91%; stretches Nb–O"}, {"frequency_cm-1": 639, "symmetry": "E2", "kinetic_energy_and_motion": "O 86%; stretches Nb–O"}, {"frequency_cm-1": 642, "symmetry": "E1", "kinetic_energy_and_motion": "O 86%; stretches Nb–O"}, {"frequency_cm-1": 697, "symmetry": "A1", "kinetic_energy_and_motion": "O 98%; stretches Nb–O"}, {"frequency_cm-1": 803, "symmetry": "A1", "kinetic_energy_and_motion": "O 96%; stretches Nb–O"}, {"frequency_cm-1": 821, "symmetry": "A1", "kinetic_energy_and_motion": "O 97%; stretches Nb–O"}], "optical_modes_by_where_symmetry_allows_them": {"Raman": "19E2", "Raman and infrared": "14A1 + 18E1", "neither Raman nor infrared": "4A2 + 15B1 + 4B2"}}, "ground_state": {"method": "r²SCAN", "program": "dft", "energy_above_hull_meV_per_atom": 84, "magnetic_order": "ferromagnetic", "kind_of_order_is_decided_in_this_method": false}, "notes_on_the_results": {"notes": ["In r²SCAN the crystal has no gap, so any laser would be in resonance.", "The lowest frequency is too near zero to tell whether the crystal would distort, since for such a vibration a real one under 60 cm⁻¹ can't be told from an imaginary one.", "An imaginary mode, A2 at 22i cm⁻¹, isn't Raman-active, and so isn't among the lines.", "Its harmonic spectrum, by frozen waves, has a mode of 31i cm⁻¹ at Γ, so the crystal may distort at 0 K, and all of this is for the undistorted structure. r²SCAN can invent an imaginary mode in a magnetic metal: in our test it gave a stable ferromagnet (hcp Co) a large one, in two programs.", "The remaining notes are on the crystal's structure and ground state.", "The magnetic order is undecided, since a rougher run with opposed spins, which are slight within the atomic spheres, ended near or below parallel spins and wasn't followed up.", "The ground state's Fermi level lies about 0.2 eV below a gap of about 3.3 eV, with 2 holes between them for every 38 atoms. The crystal's carriers and moments are those of holes in its anions' p bands. A functional without exact exchange spreads such holes too far, and so can a hybrid on the same symmetric structure. A real crystal would probably trap them, on single anions or in bonds between two, and not be a magnetic metal."]}, "run_times": {"this_property": ["r²SCAN finite-difference Γ-point phonons with their ground state (38 atoms, 243 k-points, spin-polarised): 4.2 h on 16 vCPUs (Intel Xeon)."]}}